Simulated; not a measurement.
{"formula": "Eu2GeS4", "space_group": "P2_1", "property": "band gap and magnetic moments under pressure", "method": {"name": "r²SCAN, from cells of slightly less and more volume with the shape and atoms relaxed, at 0 K", "program": "dft", "known_error": "In our tests of r²SCAN on nine mostly stiff crystals without moments, the gap's dE/d ln V was on average 1.0 eV from the measured one and its dE/dP 7 meV per GPa, though a soft crystal's error per GPa can be many times that, and those tests say nothing of a magnet's slopes."}, "notes": ["The remaining notes are on the crystal's structure and ground state.", "r²SCAN can make the volume of a compound of divalent Eu 5% too small.", "r²SCAN puts europium's filled 4f states too high, so the real gap may be much wider than r²SCAN's.", "r²SCAN can choose the wrong magnetic order, or give one to a crystal that really has none."], "values": {"gap_slope_with_pressure_meV_per_GPa": -49.9, "gap_slope_with_log_volume_eV": 1.86, "least_direct_gap_slope_with_log_volume_eV": 1.86, "log_moment_slope_with_log_volume": 0.01, "hydrostatic_bulk_modulus_GPa": 37.2}, "structure": {"cell": {"a": 6.646, "b": 6.793, "c": 8.025, "beta": 107.98}, "sites": [["Eu", "2a", 0.2161, 0, 0.0519], ["Eu", "2a", 0.2605, 0.9899, 0.5655], ["Ge", "2a", 0.2344, 0.53, 0.8035], ["S", "2a", 0.011, 0.2647, 0.264], ["S", "2a", 0.0302, 0.2644, 0.7487], ["S", "2a", 0.4155, 0.5763, 0.0826], ["S", "2a", 0.4298, 0.5639, 0.6256]], "relaxed_in": "r²SCAN", "starting_structure": "a calculated one from the Materials Project"}, "ground_state": {"method": "r²SCAN", "program": "dft", "energy_above_hull_meV_per_atom": 0, "band_gap_eV": 0.35, "magnetic_order": "ferromagnetic"}, "notes_on_the_results": {"notes": ["With 1% less and more volume (steps of 0.01 in ln V), and the shape and atoms relaxed, in the same magnetic order, the pressure changes by +0.38 and −0.36 GPa, which is a bulk modulus of 37.2 GPa. Each 1% of volume changes a by 0.29%, b by 0.43% and c by 0.25%, and the angles too.", "The r²SCAN gap changes by −19 meV when squeezed and by +18 meV when stretched, so dE/d ln V is 1.86 eV and dE/dP is −49.9 meV per GPa.", "The gap stays direct, so the least direct gap has nearly the same slope.", "The integral of the spin density's size, which is 2.03 μB per atom, changes by −0.01% when squeezed and by +0.01% when stretched, so d ln m/d ln V is 0.01. The net moment doesn't change."]}, "run_times": {"this_property": ["r²SCAN relaxation in a fixed cell, 7 runs (14 atoms, 120 k-points, spin-polarised): from 32 s (1 step) to 1.8 min (5 steps) on 16 vCPUs (AMD EPYC), summing to 8.7 min.", "r²SCAN single point with band energies, 3 runs (14 atoms, 120 k-points, spin-polarised): from 33 s to 72 s (both of those: bands at 51 k-points) on 16 vCPUs (AMD EPYC), summing to 2.5 min.", "Together these used 3.0 vCPU-hours."]}}